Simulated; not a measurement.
{"formula": "CdBeO2", "space_group": "I-42d", "property": "Bader charges", "method": {"name": "r²SCAN, with Bader's analysis of the density", "program": "our DFT code", "known_error": "In our tests on over 100 crystals, our DFT code's and VASP's mean charges of an element differed by 0.01 e in the median, and by about 0.3 e at most, in perchlorates, where our DFT code's match a calculation with all the electrons."}, "notes": ["A Bader charge is not an oxidation state: in a salt it's usually smaller, and in an alloy it also counts how the atoms share the space.", "Our own script averages the atoms' charges, and gives any maximum of the density on a bond between two like atoms of a non-metal or metalloid to those atoms.", "The remaining notes are on the crystal's structure and ground state.", "The gap of an oxide of Zn, Cd, In or tetravalent Sn in r²SCAN is often half the real one."], "values": {"mean_charges_e": {"Cd": 1.2, "Be": 1.76, "O": -1.48}, "mean_basin_volumes_Å3": {"Cd": 14.5, "Be": 1.4, "O": 12.8}}, "structure": {"cell": {"a": 4.648, "c": 7.667}, "sites": [["Cd", "4a", 0, 0, 0], ["Be", "4b", 0, 0, 0.5], ["O", "8d", 0.3496, 0.25, 0.125]], "relaxed_in": "r²SCAN", "starting_structure": "a calculated one from the Alexandria database"}, "ground_state": {"method": "r²SCAN", "program": "our DFT code", "energy_above_hull_meV_per_atom": 108, "magnetic_order": "none"}, "run_times": {"this_property": ["Our DFT code, r²SCAN single point with Bader charges (8 atoms, 432 k-points): 9 s on 4 vCPUs (AMD EPYC)."]}}